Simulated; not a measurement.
{"formula": "TlScTe2", "space_group": "R-3m", "property": "lattice thermal conductivity", "of": {"temperature_K": 600}, "method": {"name": "the phonons' Boltzmann equation with three-phonon, four-phonon and isotope scattering, and wave-like tunnelling between branches, on forces from r²SCAN+rVV10", "program": "The DFT code, phono3py 4.13 and FourPhonon 1.3, with our own scripts for the force constants", "known_error": "In our tests near 300 K, some in PBEsol, crystals that were too anharmonic for this method or had imaginary modes came out at 0.3 to 4 times the measured value."}, "notes": ["The crystal is taken as perfectly ordered, and any mixing of its elements on one kind of site, as in a solid solution, would usually lower the conductivity, and greatly if their masses differ widely.", "Wavevectors q are in the reciprocal axes of the conventional cell.", "The vibrations are calculated without spin–orbit coupling, which can shift them with such heavy atoms.", "The remaining notes are on the crystal's structure and ground state.", "With spin–orbit coupling a gap in r²SCAN+rVV10 is usually too narrow, so it needn't be nearer the real one than the gap without."], "caution": "Some of these results are doubtful; see the notes after them.", "structure": {"cell": {"a": 4.226, "c": 24.138}, "sites": [["Tl", "3a", 0, 0, 0], ["Sc", "3b", 0, 0, 0.5], ["Te", "6c", 0, 0, 0.2349]], "relaxed_in": "r²SCAN+rVV10", "starting_structure": "a calculated one from the Materials Project"}, "values": {"conductivity_W_per_m_K": null}, "ground_state": {"method": "r²SCAN+rVV10", "program": "dft", "energy_above_hull_meV_per_atom": 0, "magnetic_order": "none"}, "notes_on_the_results": {"notes": ["The conductivity isn't settled, since in displacements as large as thermal motion's at 600 K the cubic forces are 32.2% of the harmonic ones, and we trust force constants of the lattice at rest only up to 30%. Its phonons' widths are on average 7.9% of their frequencies. The fitted force constants give no imaginary phonon.", "The solution itself came to 0.68 W/(m K), as a mean over directions. That and the figures below may be far off, and count as no values. In our tests, crystals that were too anharmonic mostly came out at 0.4 to 0.9 times their measured conductivities, but CuI at 4 times. The force constants were fitted to the forces in 108 randomly displaced supercells, without the long-range forces of Born charges, for which the crystal's gap in r²SCAN+rVV10 is too narrow.", "By direction, the solution came to 0.72 W/(m K) in the plane of a and b, and 0.58 along c.", "The heat capacity is 1.32 MJ/(m³ K). In displacements as large as classical thermal motion's, the cubic forces are 32% of the harmonic ones. The strongest bonds set that figure, which says little of a loosely held atom. Over all the modes, most of which carry little heat, the phonons' widths are on average 7.9% of their frequencies, and would be 5.1% without four-phonon scattering. Four-phonon collisions make 27% of the scattering of those that carry the heat.", "Half of the heat is carried by phonons below 26 cm⁻¹, and nine tenths below 182, in a spectrum that reaches 249 and whose widest gap runs from 127 to 159. Half is carried by free paths of over 7.2 nm, in modes that hold 1.0% of the heat capacity. Half is carried by phonons that are faster than 1.7 km/s, and half by those that live longer than 4.4 ps. These medians follow whichever modes still carry the heat, so more scattering can raise them.", "By frequency, in steps of 25 cm⁻¹ from zero, the shares of the heat are 49, 20, 9, 7, 1, 0, 2, 7 and 4%, with 1% above 225. By branch, counted from the lowest at each wavevector, the first 6 carry 29, 22, 17, 4, 7 and 5%, and the other 6 together 16%.", "These are the 8 modes with the largest shares of the heat on this mesh of 3,969 wavevectors, each with its number of equivalent wavevectors, its frequency, speed and lifetime, and their joint share: branch 2 at q = (1/21, 0, 1/3), ×6, 11 cm⁻¹, 2.0 km/s, 79 ps, 4.4%; branch 3 at q = (1/21, 0, 0), ×6, 14 cm⁻¹, 3.4 km/s, 24 ps, 4.3%; branch 3 at q = (0, 0, 1/3), ×2, 15 cm⁻¹, 3.2 km/s, 68 ps, 4.2%; branch 1 at q = (0, 1/21, 1/3), ×6, 11 cm⁻¹, 1.8 km/s, 77 ps, 3.5%; branch 1 at q = (1/21, 0, 0), ×6, 8 cm⁻¹, 2.1 km/s, 39 ps, 2.7%; branch 1 at q = (1/21, 0, 1/3), ×6, 10 cm⁻¹, 1.5 km/s, 56 ps, 1.9%; branch 2 at q = (1/21, 1/21, 1/3), ×12, 16 cm⁻¹, 2.1 km/s, 18 ps, 1.9%; branch 2 at q = (1/21, 0, 0), ×6, 8 cm⁻¹, 2.3 km/s, 22 ps, 1.8%. The modes nearest Γ also stand for the longer waves that the mesh misses, so their shares, and those of the lowest frequencies, depend on the mesh. The four-phonon rates are sampled at random, so the lifetime and share of a mode that is scattered mostly that way can be far off.", "It would be 36% higher without four-phonon scattering, the same with one isotope of each element, and 1% lower by relaxation times, which treat every collision as resisting the flow. Tunnelling between modes gives 16% of it, or 0.11 W/(m K), which is left out of the shares of the heat above. Our own correction for the longest sound waves, which phono3py's mesh samples poorly, gives 9% of the conductivity. In grains of 100 nm, whose walls scatter every phonon, it is 0.55 W/(m K), or 81% as much. That includes 0.11 W/(m K) of tunnelling, which was calculated again with the walls' scattering added to the modes' widths. Of the heat in those grains, tunnelling aside, half is carried below 33 cm⁻¹ and nine tenths below 187, and the lowest three branches carry 60%. With tunnelling, the conductivity within such a grain is 0.63 W/(m K) along a, 0.63 along b and 0.40 along c. Tunnelling isn't calculated again for the mean values without four-phonon scattering and with one isotope of each element, but is held at 0.11 W/(m K).", "By the fitted force constants, the lowest optical mode at Γ is 46 cm⁻¹, moving the atoms mostly perpendicular to c, with 59% of its kinetic energy on Tl and 34% on Te; and the lowest mode of the waves that double the cell, at q = (0, 1/2, 1), is 32 cm⁻¹, moving the atoms mostly perpendicular to c, with 87% of its kinetic energy on Tl and 11% on Te. Under 40 cm⁻¹ the fit can be off by tens of cm⁻¹, and can hide a weak instability. A mode can be low because its atoms are heavy, so these shares needn't show which atom is held most loosely.", "At 600 K its phonons are strongly damped. Heat then also shifts their frequencies, which is left out, and can change the value by a third or more.", "A separate calculation of its harmonic spectrum, by frozen waves, found no imaginary mode at its own wavevectors.", "The remaining notes are on the crystal's structure and ground state.", "In r²SCAN+rVV10, a gap as narrow as this crystal's is often half the real one, or less."]}, "run_times": {"this_property": ["Drawing of randomly displaced supercells: 1 s on 4 vCPUs (AMD EPYC).", "r²SCAN+rVV10 single point, 112 runs: from 8 s (16 atoms, 36 k-points) to 39 s (32 atoms, 60 k-points) on 16 vCPUs, summing to 30 min.", "phono3py and FourPhonon, phonon Boltzmann transport with three-phonon scattering and randomly sampled four-phonon processes, after a fit of force constants to given forces (4 atoms, 3,969 three-phonon q-points): 4.1 min on 16 vCPUs (AMD EPYC).", "Together these used 9.1 vCPU-hours."]}}